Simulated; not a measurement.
{"formula": "Sr2Sb2O7", "space_group": "Imma", "property": "Raman spectrum", "method": {"name": "harmonic modes at Γ, from force constants, Born charges and Raman tensors by perturbation theory in r²SCAN, with Placzek's formula for a powder's areas at 532 nm and 300 K, off resonance", "program": "The DFT code, with our own scripts for the modes, their symmetries and their areas", "known_error": "In our tests on 40 insulators, half of 110 measured Raman lines were met within 1.4%, and nine in ten within 7%; the line of largest area was the one that is measured strongest in 8 of 10 crystals (whose spectra we took from memory), and no efficiency was set against a measured one."}, "notes": ["Strongest means of largest area. Widths aren't calculated, and a narrow line may stand taller.", "Only a few kinds of bond are examined in naming a mode's motion, so it may also stretch others.", "The values leave out spin–orbit coupling.", "The remaining notes are on the crystal's structure and ground state.", "The gap in r²SCAN is typically 20 to 30% too narrow, by our tests."], "caution": "Some of these results are doubtful; see the notes after them.", "structure": {"cell": {"a": 7.483, "b": 10.4, "c": 7.713}, "sites": [["Sr", "4a", 0, 0, 0], ["Sr", "4c", 0.25, 0.25, 0.25], ["Sb", "4b", 0, 0, 0.5], ["Sb", "4d", 0.25, 0.25, 0.75], ["O", "4e", 0, 0.25, 0.8467], ["O", "8h", 0, 0.0913, 0.2819], ["O", "16j", 0.203, 0.1188, 0.5695]], "relaxed_in": "r²SCAN", "starting_structure": "a calculated one from the Materials Project"}, "values": {"lines_allowed_by_symmetry": 21, "strongest_line_cm-1": 649, "strongest_line_percent_of_area": 52, "strongest_line_efficiency_1e-9_per_cm_per_sr": 210, "total_efficiency_1e-9_per_cm_per_sr": 390, "lines": [{"frequency_cm-1": 165, "symmetry": "B1g", "area_percent_of_strongest": "<1", "kinetic_energy_and_motion": "O 100%"}, {"frequency_cm-1": 185, "symmetry": "B3g", "area_percent_of_strongest": "<1", "kinetic_energy_and_motion": "O 100%"}, {"frequency_cm-1": 235, "symmetry": "B3g", "area_percent_of_strongest": "<1", "kinetic_energy_and_motion": "O 100%"}, {"frequency_cm-1": 287, "symmetry": "B2g", "area_percent_of_strongest": 2, "kinetic_energy_and_motion": "O 100%"}, {"frequency_cm-1": 301, "symmetry": "Ag", "area_percent_of_strongest": 7, "kinetic_energy_and_motion": "O 100%"}, {"frequency_cm-1": 326, "symmetry": "Ag", "area_percent_of_strongest": 12, "kinetic_energy_and_motion": "O 100%"}, {"frequency_cm-1": 327, "symmetry": "B1g", "area_percent_of_strongest": 5, "kinetic_energy_and_motion": "O 100%"}, {"frequency_cm-1": 356, "symmetry": "B2g", "area_percent_of_strongest": 1, "kinetic_energy_and_motion": "O 100%"}, {"frequency_cm-1": 376, "symmetry": "B3g", "area_percent_of_strongest": 5, "kinetic_energy_and_motion": "O 100%"}, {"frequency_cm-1": 386, "symmetry": "B1g", "area_percent_of_strongest": 2, "kinetic_energy_and_motion": "O 100%"}, {"frequency_cm-1": 442, "symmetry": "B2g", "area_percent_of_strongest": "<1", "kinetic_energy_and_motion": "O 100%"}, {"frequency_cm-1": 455, "symmetry": "Ag", "area_percent_of_strongest": 6, "kinetic_energy_and_motion": "O 100%"}, {"frequency_cm-1": 463, "symmetry": "Ag", "area_percent_of_strongest": 45, "kinetic_energy_and_motion": "O 100%"}, {"frequency_cm-1": 464, "symmetry": "B3g", "area_percent_of_strongest": "<1", "kinetic_energy_and_motion": "O 100%"}, {"frequency_cm-1": 556, "symmetry": "B2g", "area_percent_of_strongest": "<1", "kinetic_energy_and_motion": "O 100%; stretches Sb–O"}, {"frequency_cm-1": 567, "symmetry": "B1g", "area_percent_of_strongest": "<1", "kinetic_energy_and_motion": "O 100%; stretches Sb–O"}, {"frequency_cm-1": 587, "symmetry": "B3g", "area_percent_of_strongest": "<1", "kinetic_energy_and_motion": "O 100%; stretches Sb–O"}, {"frequency_cm-1": 649, "symmetry": "Ag", "area_percent_of_strongest": 100, "kinetic_energy_and_motion": "O 100%; stretches Sb–O"}, {"frequency_cm-1": 753, "symmetry": "B3g", "area_percent_of_strongest": 1, "kinetic_energy_and_motion": "O 100%; stretches Sb–O"}, {"frequency_cm-1": 770, "symmetry": "B2g", "area_percent_of_strongest": "<1", "kinetic_energy_and_motion": "O 100%; stretches Sb–O"}, {"frequency_cm-1": 776, "symmetry": "Ag", "area_percent_of_strongest": 5, "kinetic_energy_and_motion": "O 100%; stretches Sb–O"}], "optical_modes_by_where_symmetry_allows_them": {"Raman": "6Ag + 4B1g + 5B2g + 6B3g", "infrared": "13B1u + 11B2u + 10B3u", "neither Raman nor infrared": "8Au"}, "mean_electronic_permittivity": 3.7}, "ground_state": {"method": "r²SCAN", "program": "dft", "energy_above_hull_meV_per_atom": 0, "magnetic_order": "none"}, "notes_on_the_results": {"notes": ["In the vibration at 649 cm⁻¹, with the largest move of an atom taken as 0.1 Å, the first-order changes of length include −0.02 to +0.10 Å for Sb–O (1.93 to 2.03 Å long, and changing most at 1.93) and −0.07 to 0.00 Å for Sr–O (2.37 to 2.84 Å long, and changing most at 2.37).", "For the three strongest lines, the sites with at least 15% of the kinetic energy are: O2 (88%) in the Ag line at 649 cm⁻¹; O3 (67%) and O1 (30%) in the Ag line at 463 cm⁻¹; O1 (47%), O3 (37%) and O2 (15%) in the Ag line at 326 cm⁻¹. An element's sites are numbered in the structure's order.", "With a least direct gap of only 2.62 eV in r²SCAN, the Raman strengths are rough, and in our test a gap of 1.2 eV gave ZnO the wrong strongest line. They grow fast as a gap narrows, so any error in the gap shows in them, and a laser of 2.33 eV that is near the real gap, or above it, gives other strengths, by resonance.", "A separate calculation of its harmonic spectrum, by frozen waves, found no imaginary mode at its own wavevectors."]}, "run_times": {"this_property": ["r²SCAN DFPT Γ-point phonons, permittivity and Born charges with their ground state (22 atoms, 4×4×4 k-mesh, further k-points of its own for the field's response): 74 s on 16 vCPUs (AMD EPYC).", "r²SCAN DFPT Raman tensors and χ⁽²⁾ with their ground state (22 atoms, 3×3×3 k-mesh, 4×4×4 k-mesh for the density and further k-points of its own for the field's response): 2.1 min on 16 vCPUs (AMD EPYC).", "Together these used 54 vCPU-minutes."]}}